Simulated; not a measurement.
{"formula": "Ba2GeSb4S10", "space_group": "P4_2/mbc", "property": "point defect", "of": {"defect": "N on S's site", "site": ["S", "16i", 0.0192, 0.1531, 0.3492]}, "method": {"name": "DD-RSH-CAM supercell at one k-point, with the atoms held where r²SCAN+rVV10 left them after a search in PBEsol, and corrected for its size", "program": "VASP 6.6.1, with our DFT code for the band gap and the permittivities, and pydefect 0.10.1 for the correction", "known_error": "Four deep acceptors' levels were 0.4 to 1.2 eV deeper than measured."}, "notes": ["Charges from +1 to −1 were calculated, in a supercell of 68 atoms whose images lie 11.4 Å apart. There, at one mean-value k-point, away from Γ, VASP relaxed 13 defect structures with PBEsol, and then, with r²SCAN+rVV10, the best at each charge that the defect held. A relaxation stops, often at its first step in the second functional, once it is predicted to gain under 4 meV more in the first or 8 meV in the second, and that gain is counted. One that runs out of steps may have up to 50 meV left. The size correction (after Kumagai and Oba) uses a static permittivity of 18 to 26 by axis. Of three sites it is on the one that is lowest at a charge of −1, by 0.01 and 0.24 eV in PBEsol. Its other charges were started only there, and on another site its levels may differ.", "Only the nearest neighbours are listed, so longer bonds may be left out.", "The remaining notes are on the crystal's structure and ground state.", "The gap in r²SCAN+rVV10 is typically 20 to 30% too narrow, by our tests."], "caution": "Some of these results are doubtful; see the notes after them.", "structure": {"cell": {"a": 11.393, "c": 13.569}, "sites": [["Ba", "8g", 0.2334, 0.7334, 0.25], ["Ge", "4b", 0, 0, 0.25], ["Sb", "8h", 0.039, 0.845, 0], ["Sb", "8h", 0.1309, 0.4126, 0], ["S", "8h", 0.2306, 0.7437, 0], ["S", "16i", 0.0192, 0.1531, 0.3492], ["S", "16i", 0.021, 0.3185, 0.1335]], "relaxed_in": "r²SCAN+rVV10", "starting_structure": "a measured one from the Crystallography Open Database"}, "values": {"host_band_gap_eV": 2.13, "stable_charges": null, "transition_levels": [{"charges": "+1/-1", "above_valence_band_eV": null, "below_conduction_band_eV": null}]}, "ground_state": {"method": "r²SCAN+rVV10", "program": "our DFT code", "energy_above_hull_meV_per_atom": 0, "magnetic_order": "none"}, "notes_on_the_results": {"notes": ["VASP then ran DD-RSH-CAM on two of the defect's structures and on the perfect cell, with the atoms held. Those are the states that were stable in r²SCAN or might become so, and the hybrid hasn't tested any other charge. The valence-band top is the perfect cell's highest level, moved by r²SCAN's step from its k-point to the true top, and the gap of 2.1 eV is DD-RSH-CAM's by our DFT code. These values leave out spin–orbit coupling, which hardly changes the ground state's gap. DD-RSH-CAM's share of exact exchange falls from 100% at short range to 14% at long range, which is the inverse of the crystal's electronic permittivity, and is half way between at 0.4 Å.", "As the Fermi level rises through the gap, the defect's charge seems to go from +1 to −1. (+1/−1) isn't settled: at a charge of 0, the search for a trapped hole found only one that has at most a quarter of its orbital on any one atom, and whose depth this method can't give. Such a carrier can still be a small polaron that one atom shares with its neighbours. By r²SCAN or r²SCAN+rVV10, with the self-interaction taken out, most that we examined had over two thirds of their orbital on seven atoms. Whatever that state's energy, the charges +1 and −1 cross 0.55 eV above the valence-band top and 1.59 eV below the conduction-band bottom, so the acceptor level is at least that deep. The charge of +1 may not be stable at all, since the state at a charge of 0 may lie lower.", "Counting from the valence-band top, the study from r²SCAN+rVV10's energies, in HSE06's gap of 1.9 eV, has (+1/−1) unsettled at 0.36 eV.", "At a charge of −1, it has 1 Ge at 1.83 Å and 1 Sb at 2.07 Å, where S had 1 Ge at 2.21 Å and 1 Sb at 2.88 Å, and lies 0.6 Å off the site. At a charge of +1, it has 1 S at 1.72 Å and 1 Ge at 1.90 Å, where S had 1 Ge at 2.21 Å and 1 Sb at 2.88 Å (of which 1 Sb is now 4.23 Å away), and lies 1.3 Å off the site.", "At a charge of +1, DD-RSH-CAM leaves a force of 1.3 eV/Å, net of any in the perfect cell, on an atom, so that state might gain up to some tenths of an eV by relaxing."]}, "run_times": {"this_property": ["Our DFT code, r²SCAN DFPT permittivity and Born charges with their ground state (68 atoms, 3×3×3 k-mesh, further k-points of its own for the field's response): 2.2 min on 16 vCPUs (AMD EPYC).", "Our DFT code, RPA@r²SCAN dielectric matrix at one q-point with its ground state (68 atoms, 1 k-point, 7,348 empty bands, 100 eV screening cutoff): 65 min on 16 vCPUs (AMD EPYC).", "Our DFT code, DD-RSH-CAM single point (68 atoms, 2 k-points): 12 min on 32 vCPUs (AMD EPYC).", "Our DFT code, r²SCAN single point, 2 runs (68 atoms): 13 s (8 k-points) and 27 s (36 k-points) on 16 vCPUs (AMD EPYC).", "Our DFT code, r²SCAN single point with band energies, 3 runs (68 atoms): from 19 s (8 k-points, bands at 3 k-points) to 44 s (8 k-points, bands at 21 k-points) on 16 vCPUs (AMD EPYC), summing to 94 s.", "Our DFT code, HSE06 single point (68 atoms, 2 k-points): 6.5 min on 32 vCPUs (AMD EPYC).", "Our DFT code, r²SCAN DFPT Γ-point phonons, permittivity and Born charges with their ground state (68 atoms, 3×3×3 k-mesh, further k-points of its own for the field's response): 12 min on 16 vCPUs (AMD EPYC).", "pydefect, finite-size charge corrections, 18 runs: 2 to 4 s each on 4 vCPUs, summing to 44 s.", "Its runs, timed or not, include those on the perfect crystal, and the semilocal search for the defect's structures."]}}